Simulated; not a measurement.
{"formula": "C15H6BrNO3", "space_group": "P-1", "property": "Bader charges", "method": {"name": "r²SCAN+rVV10, with Bader's analysis of the density", "program": "our DFT code", "known_error": "In our tests on over 100 crystals, our DFT code's and VASP's mean charges of an element differed by 0.01 e in the median, and by about 0.3 e at most, in perchlorates, where our DFT code's match a calculation with all the electrons."}, "notes": ["Sites are numbered by element in the order of the structure's list, and are given only where an element's atoms differ by 0.05 e or more.", "A Bader charge is not an oxidation state: in a salt it's usually smaller, and in an alloy it also counts how the atoms share the space.", "Our own script averages the atoms' charges, and gives any maximum of the density on a bond between two like atoms of a non-metal or metalloid to those atoms."], "caution": "The crystal's structure or ground state is in some doubt; see the notes after the results.", "values": {"mean_charges_e": {"C": 0.24, "H": 0.2, "O": -1.18, "N": -1.28, "Br": -0.02}, "charges_of_unlike_sites_e": {"C1": -0.07, "C2": 0.0, "C3": -0.03, "C4": -0.03, "C5": -0.01, "C6": -0.03, "C7": 0.01, "C8": 0.71, "C9": 0.05, "C10": 0.95, "C11": -0.02, "C12": -0.03, "C13": 1.02, "C14": 0.11, "C15": 0.97, "H1": 0.1, "H2": 0.06, "H3": 0.15, "H4": 0.1, "H5": 0.13, "H6": 0.66}, "mean_basin_volumes_Å3": {"C": 9.4, "H": 5.3, "O": 15.5, "N": 21.7, "Br": 36.0}}, "structure": {"cell": {"a": 5.694, "b": 8.803, "c": 12.822, "alpha": 69.47, "beta": 77.56, "gamma": 78.84}, "sites": [["C", "2i", 0.0351, 0.2481, 0.3324], ["C", "2i", 0.0578, 0.268, 0.1372], ["C", "2i", 0.0824, 0.2895, 0.9337], ["C", "2i", 0.0952, 0.7716, 0.2317], ["C", "2i", 0.1053, 0.3127, 0.7394], ["C", "2i", 0.1165, 0.7981, 0.0364], ["C", "2i", 0.1338, 0.8263, 0.8311], ["C", "2i", 0.1456, 0.3066, 0.219], ["C", "2i", 0.1498, 0.8469, 0.6357], ["C", "2i", 0.1694, 0.3296, 0.0192], ["C", "2i", 0.1941, 0.3439, 0.8214], ["C", "2i", 0.2052, 0.8278, 0.1197], ["C", "2i", 0.2335, 0.8591, 0.9178], ["C", "2i", 0.2351, 0.8856, 0.7172], ["C", "2i", 0.4218, 0.9882, 0.6767], ["H", "2i", 0.1656, 0.7949, 0.296], ["H", "2i", 0.1928, 0.3549, 0.6524], ["H", "2i", 0.231, 0.8911, 0.5477], ["H", "2i", 0.3482, 0.4109, 0.8], ["H", "2i", 0.3588, 0.8956, 0.0961], ["H", "2i", 0.3737, 0.4277, 0.1087], ["O", "2i", 0.3254, 0.3945, 0.1929], ["O", "2i", 0.3322, 0.4186, 0.9911], ["O", "2i", 0.4097, 0.9334, 0.8905], ["N", "2i", 0.4319, 0.9249, 0.3685], ["Br", "2i", 0.1528, 0.2968, 0.4418]], "relaxed_in": "r²SCAN+rVV10", "starting_structure": "a measured one from the Crystallography Open Database"}, "ground_state": {"method": "r²SCAN+rVV10", "program": "our DFT code", "energy_above_hull_meV_per_atom": 308, "magnetic_order": "none"}, "notes_on_the_results": {"notes": ["The basins leave out 5% of the cell, where the density is under 0.001 electrons per bohr³.", "The remaining notes are on the crystal's structure and ground state.", "In our tests on crystals of molecules, so narrow a gap in r²SCAN+rVV10 was typically 25 to 40% narrower than HSE06's, which may itself be too narrow."]}, "run_times": {"this_property": ["Our DFT code, r²SCAN+rVV10 single point with Bader charges (52 atoms, 80 k-points): 51 s on 16 vCPUs (AMD EPYC)."]}}